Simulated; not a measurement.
{"formula": "Sr4Ca3Sn3N2", "space_group": "Cmmm", "property": "orbital make-up of the electronic states", "method": {"name": "r²SCAN, with Löwdin's projections of the states", "program": "our DFT code", "known_error": "In our tests on 61 crystals, our DFT code and VASP agreed within 0.05 eV on a centre and 1 point on a share nine times in ten, but another choice of orbitals often changes a share by 10 to 60% of itself, and typically moves a centre by 0.1 eV, or by 0.3 for an early metal's d and 0.7 for a metal's p."}, "notes": ["Our DFT code projects the states on free atoms' orbitals, made orthogonal by Löwdin's method, and our own script averages over energy, so counts and shares are approximate.", "A shell's centre is the mean energy of the middle 80% of its filled states, over all its element's atoms, and its marks are the means around their 10% and 90% points. Its count includes its share of the bonds, so a formally empty shell has one too.", "What a shell has below the lowest energy that is counted, as in the 2s bands of N, O and F, is left out, so its count can be short.", "Energies are from the Fermi level, and states are counted down to −12 eV, or −17 for Sn 5s. A shell may have gaps between its marks, so its centre is a mean and needn't be a level. Weight in a distant band can pull a mark far out, and the centre too.", "Densities of states are of both spins, and are converged to about 5%, except beside narrow peaks and in dips. Those at the Fermi level are averaged over about 0.1 eV, so beside a steep edge they take in its tail.", "The rest of the states lies in shells that aren't named, such as most elements' outer s, or in no orbital, as between the atoms. Most metals' empty p shells aren't projected on, so their neighbours' counts and shares take in part of that weight.", "The empty d shells of Sr and Ca are projected on for the shares, and not for the counts.", "The d shells of Sr and Ca are wide enough to take in part of the neighbours' states, so their weight at the Fermi level can be too high.", "These states are calculated without spin–orbit coupling, which would split Sn 5p."], "values": {"filled_shells": {"Sn 5s": {"electrons_per_atom": 1.7, "centre_eV": -6.9, "lower_mark_eV": -8.3, "upper_mark_eV": -5.1}, "Sn 5p": {"electrons_per_atom": 3.8, "centre_eV": -1.51, "lower_mark_eV": -3.0, "upper_mark_eV": -0.6}, "N 2p": {"electrons_per_atom": 4.9, "centre_eV": -1.75, "lower_mark_eV": -2.6, "upper_mark_eV": -1.0}}, "states_at_the_fermi_level_per_eV_per_atom": 0.11, "mean_states_per_eV_per_atom_in_ranges_from_the_fermi_level": {"−1.5 to 0 eV": 0.67, "−0.3 to 0 eV": 0.15, "0 to 0.3 eV": 0.13, "0 to 1.5 eV": 0.26}, "shares_at_the_fermi_level_percent": {"Sn 5p": 49, "Sr 4d": 24, "Sn 5s": 8, "Ca 3d": 7, "N 2p": 5, "the rest": 7}, "states_at_the_fermi_level_per_eV_per_atom_of_its_element": {"Sr 4d": 0.079, "Ca 3d": 0.028, "Sn 5s": 0.034, "Sn 5p": 0.21, "N 2p": 0.035}}, "structure": {"cell": {"a": 5.144, "b": 25.248, "c": 5.016}, "sites": [["Sr", "4i", 0, 0.1961, 0], ["Sr", "4i", 0, 0.4045, 0], ["Ca", "2a", 0, 0, 0], ["Ca", "4j", 0, 0.0887, 0.5], ["Sn", "2c", 0.5, 0, 0.5], ["Sn", "4j", 0, 0.2899, 0.5], ["N", "4i", 0, 0.0984, 0]], "relaxed_in": "r²SCAN", "starting_structure": "a calculated one from the Open Quantum Materials Database"}, "ground_state": {"method": "r²SCAN", "program": "our DFT code", "energy_above_hull_meV_per_atom": 22, "magnetic_order": "none"}, "notes_on_the_results": {"notes": ["Within 1.5 eV of the Fermi level the density of states, per eV and atom and averaged over about 0.1 eV, is highest (1.21) at −1.00 eV. It stays above half of that from −2.78 to −0.73 eV, which reaches beyond those 1.5 eV. Within 1.5 eV of the Fermi level it is lowest (0.10) at +1.20 eV.", "The remaining notes are on the crystal's structure and ground state.", "Another structure of this formula, one from OQMD in space group Cmmm too but with its atoms arranged differently, lies 20 meV per atom below the crystal."]}, "run_times": {"this_property": ["Our DFT code, r²SCAN single point with density of states, 2 runs (12 atoms, 7×7×7 k-mesh, 13×13×13 k-mesh for the density of states): 57 s to 1.7 min each on 16 vCPUs.", "Of these, the runs added for the analysis of the shells (methods run: r²SCAN) used 15 vCPU-minutes.", "Of these, the runs added for the analysis of the Fermi level (methods run: r²SCAN) used 27 vCPU-minutes.", "A calculation may also rest on runs that weren't added for it."]}}